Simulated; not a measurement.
{"formula": "FePt", "space_group": "P4/mmm", "property": "surface energy and work function", "of": {"face": "(1 0 0)", "termination": "half a plane of Fe, with Pt at 1.37 Å beneath it as cut"}, "method": {"name": "r²SCAN on a slab", "program": "dft", "known_error": "In our r²SCAN tests on four faces of Fe and Ni, work functions were 0.25 to 1.0 eV too low, and Fe's mean surface energy matched measurement; other magnets' are untested."}, "notes": ["The slab was started in the crystal's magnetic order, and no other was tried at the face.", "The surface stress is rough: in our test on one face of a metal, it went from 0.8 to 1.9 N/m with the mesh and the thickness.", "The moments are sizes, for each element's outermost atoms, however deep those lie. Each is within a sphere whose radius is about 0.4 of its atom's shortest bond, so a change in that bond at the face changes the value by that alone.", "The cut leaves half of one plane on each side, and a face that ends in a whole plane can have very different values.", "The cut breaks 39.3 Fe–Pt (2.68 Å), 9.8 Fe–Fe (2.73 Å) and 9.8 Pt–Pt (2.73 Å) bonds per nm², for the two new faces together.", "The slab is bare and stoichiometric. A learned potential (PET-OMat) chose its cut and starting positions, from which r²SCAN relaxed it. A reconstruction may have been missed, and no other thickness was tried.", "The values leave out spin–orbit coupling.", "The remaining notes are on the crystal's structure and ground state.", "r²SCAN can give a metal moments that are too large, or that the real one lacks, and can choose the wrong order."], "structure": {"cell": {"a": 2.732, "c": 3.726}, "sites": [["Fe", "1a", 0, 0, 0], ["Pt", "1d", 0.5, 0.5, 0.5]], "relaxed_in": "r²SCAN", "starting_structure": "a measured one from the Crystallography Open Database", "slab": {"atoms": 24, "thickness_A": 16.4, "surface_cell": {"a": 2.73, "b": 7.45, "gamma": 90.0}}}, "values": {"surface_energy_J_per_m2": 2.26, "work_function_eV": 4.51, "tensile_surface_stress_averaged_over_directions_N_per_m": 1.6, "outer_atoms_move_out_from_slab_middle_A": {"Fe": -0.25}, "moment_within_spheres_of_topmost_atoms_μB": {"Fe": 3.28, "Pt": 0.43}, "their_moment_within_spheres_in_the_crystal_μB": {"Fe": 3.29, "Pt": 0.4}}, "ground_state": {"method": "r²SCAN", "program": "dft", "energy_above_hull_meV_per_atom": 0, "magnetic_order": "ferromagnetic"}, "notes_on_the_results": {"notes": ["Another cut of this face gives 2.18 J/m², as the mean of its two sides."]}, "run_times": {"this_property": ["The learned potential PET-OMat, screening and relaxations of candidate slabs, 3 runs (at most 96 atoms): from 19 s (1 face) to 1.8 min (12 faces) on 16 vCPUs (AMD EPYC), summing to 2.6 min.", "r²SCAN relaxation in a fixed cell, 4 runs (spin-polarised, cell with vacuum): from 49 s (8 atoms, 196 k-points, 4 steps) to 5.8 min (24 atoms, 70 k-points, 5 steps) on 16 vCPUs (AMD EPYC), summing to 13 min.", "r²SCAN single point, 3 runs (spin-polarised, cell with vacuum): from 50 s (14 atoms, 240 k-points) to 3.2 min (24 atoms, 160 k-points) on 16 vCPUs (AMD EPYC), summing to 6.5 min.", "r²SCAN single point, 5 runs (spin-polarised): from 69 s (2 atoms, 7,200 k-points) to 3.8 min (8 atoms, 400 k-points, cell with vacuum) on 4 vCPUs (Intel Xeon), summing to 14 min.", "Together these used 6.9 vCPU-hours.", "These runs were for 4 cuts of its faces together."]}}